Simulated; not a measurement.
{"formula": "Tl2SrUSe4", "space_group": "P2/m", "property": "band gap", "method": {"name": "HSE06, without phonons or spin–orbit coupling", "program": "dft", "known_error": "We have no test on such magnets, and in our tests on four magnetic dioxides of actinides HSE06 missed the measured gap by 0.3 eV on average."}, "notes": ["Whether the gap is direct is judged in the zone of the magnetic cell, which is twice as large as the crystal's primitive cell and folds its bands.", "Spin–orbit coupling, which is left out, splits a partly filled f shell, and may change this gap markedly.", "The remaining notes are on the crystal's structure and ground state.", "A partly filled 5f shell has several states in r²SCAN, and a calculation can end in one that is up to 0.1 eV per atom above the lowest, with another gap and another ranking of the magnetic orders.", "The ground state's moments on uranium are the spins alone, without the orbital moments that spin–orbit coupling brings. The real moments on uranium, and their order, may be quite different, or they may vanish.", "r²SCAN puts the filled 5f levels of uranium too high and the empty ones too low, so the real gap may be much wider than r²SCAN's.", "r²SCAN+rVV10 can choose the wrong magnetic order, or give one to a crystal that really has none."], "values": {"band_gap_eV": 1.49, "gap_type": "indirect", "least_direct_gap_eV": 2.06, "band_gap_with_spin_orbit_eV": null}, "structure": {"cell": {"a": 7.462, "b": 4.318, "c": 7.996, "beta": 107.96}, "sites": [["Tl", "1a", 0, 0, 0], ["Tl", "1e", 0.5, 0.5, 0], ["Sr", "1f", 0, 0.5, 0.5], ["U", "1g", 0.5, 0, 0.5], ["Se", "2m", 0.2646, 0, 0.7126], ["Se", "2n", 0.2817, 0.5, 0.2902]], "relaxed_in": "r²SCAN+rVV10", "starting_structure": "a calculated one from the Alexandria database"}, "ground_state": {"method": "r²SCAN+rVV10", "program": "dft", "energy_above_hull_meV_per_atom": 19, "band_gap_eV": 0.5, "band_gap_with_spin_orbit_eV": 0.36, "magnetic_order": "antiferromagnetic"}, "notes_on_the_results": {"notes": ["HSE06 with spin–orbit coupling isn't set up here for magnets. The change that the coupling makes in r²SCAN+rVV10 would leave a gap of 1.35 eV, but what it does to this partly filled shell there needn't hold in HSE06."]}, "run_times": {"this_property": ["HSE06 single point with band energies, with its SCF unconverged, 2 runs (16 atoms, 18 k-points, bands at 9 k-points, spin-polarised): 3.0 to 3.1 min each on 16 vCPUs (Intel Xeon).", "PBEsol+U single point, 2 runs (16 atoms, 6 k-points, spin-polarised): 29 s to 2.8 min each on 4 vCPUs (Intel Xeon).", "PBEsol+U search for the lowest filling of the orbitals (16 atoms, 6 k-points, spin-polarised, light settings): 9.8 min on 4 vCPUs (Intel Xeon).", "HSE06 single point with band energies (16 atoms, 18 k-points, bands at 9 k-points, spin-polarised): 34 min on 16 vCPUs (AMD EPYC).", "Together these used 11 vCPU-hours."]}}